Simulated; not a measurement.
{"formula": "MgP2", "space_group": "P4_32_12", "property": "band gap under pressure", "method": {"name": "r²SCAN, from cells of slightly less and more volume with the shape and atoms relaxed, at 0 K", "program": "dft", "known_error": "In our tests of r²SCAN on nine mostly stiff crystals without moments, the gap's dE/d ln V was on average 1.0 eV from the measured one and its dE/dP 7 meV per GPa, though a soft crystal's error per GPa can be many times that."}, "notes": ["The remaining notes are on the crystal's structure and ground state.", "The gap in r²SCAN is typically 20 to 30% too narrow, by our tests."], "structure": {"cell": {"a": 5.31, "c": 19.639}, "sites": [["Mg", "8b", 0.1256, 0.3535, 0.1991], ["P", "8b", 0.0191, 0.0225, 0.6272], ["P", "8b", 0.196, 0.7199, 0.436]], "relaxed_in": "r²SCAN", "starting_structure": "a guess, made by putting other elements into another crystal's structure, and relaxing or resizing it with learned potentials"}, "values": {"gap_slope_with_pressure_meV_per_GPa": -22.1, "gap_slope_with_log_volume_eV": 1.29, "least_direct_gap_slope_with_log_volume_eV": 1.16, "hydrostatic_bulk_modulus_GPa": 58.2}, "ground_state": {"method": "r²SCAN", "program": "dft", "energy_above_hull_meV_per_atom": 60, "band_gap_eV": 1.66, "magnetic_order": "none"}, "notes_on_the_results": {"notes": ["With 2% less and more volume (steps of 0.02 in ln V), and the shape and atoms relaxed, the pressure changes by +1.21 and −1.12 GPa, which is a bulk modulus of 58.2 GPa. Each 1% of volume changes a by 0.35% and c by 0.30%.", "The r²SCAN gap changes by −25 meV when squeezed and by +26 meV when stretched, so dE/d ln V is 1.29 eV and dE/dP is −22.1 meV per GPa.", "The least direct gap changes by −24 meV when squeezed and by +22 meV when stretched, so its dE/d ln V is 1.16 eV and its dE/dP is −19.9 meV per GPa."]}, "run_times": {"this_property": ["r²SCAN relaxation in a fixed cell, 5 runs (24 atoms, 72 k-points): from 14 s (1 step) to 29 s (4 steps) on 16 vCPUs (AMD EPYC), summing to 1.7 min.", "r²SCAN single point with band energies, 3 runs (24 atoms, 18 k-points, bands at 19 k-points): 10 to 14 s each on 16 vCPUs, summing to 34 s.", "Together these used 37 vCPU-minutes."]}}